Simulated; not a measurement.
{"formula": "BaCa2MgSi2O8", "space_group": "P-3m1", "property": "band gap", "method": {"name": "HSE06, without phonons or spin–orbit coupling, but for the values that name the coupling", "program": "dft"}, "caution": "The crystal's structure or ground state is in some doubt; see the notes after the results.", "values": {"band_gap_eV": 6.59, "gap_type": "direct", "valence_top_at": "Γ", "conduction_bottom_at": "Γ", "least_direct_gap_eV": 6.59, "band_gap_with_spin_orbit_eV": 6.6}, "structure": {"cell": {"a": 5.433, "c": 6.773}, "sites": [["Ba", "1a", 0, 0, 0], ["Ca", "2d", "1/3", "2/3", 0.3449], ["Mg", "1b", 0, 0, 0.5], ["Si", "2d", "1/3", "2/3", 0.7773], ["O", "2d", "1/3", "2/3", 0.0147], ["O", "6i", 0.1754, 0.8246, 0.6769]], "relaxed_in": "r²SCAN", "starting_structure": "a calculated one from the Alexandria database"}, "ground_state": {"method": "r²SCAN", "program": "dft", "energy_above_hull_meV_per_atom": 18, "band_gap_eV": 5.68, "magnetic_order": "none"}, "notes_on_the_results": {"notes": ["The gap with spin–orbit coupling is HSE06's, plus the 0.01 eV that the coupling adds to the gap in r²SCAN on this structure.", "The remaining notes are on the crystal's structure and ground state.", "The crystal lies 18 meV per atom above another structure of this formula, a measured one (COD 1544333) in space group P-3."], "on_the_method": {"known_error": "In our tests on 19 crystals other than halides to which it gave over 6 eV, HSE06 missed the measured gap, mostly an edge of absorption, by 0.65 eV on average, and was usually too narrow."}}, "run_times": {"this_property": ["HSE06 single point with band energies (14 atoms, 36 k-points, bands at 4 k-points): 14 s on 16 vCPUs (AMD EPYC).", "r²SCAN+SOC single point with band energies (14 atoms, 72 k-points, with a search for the band edges over many further k-points): 10 s on 16 vCPUs (AMD EPYC).", "Together these used 6.4 vCPU-minutes.", "Of these, the runs added for a study of the band edges with spin–orbit coupling (methods run: r²SCAN+SOC) used 2.7 vCPU-minutes.", "A calculation may also rest on runs that weren't added for it."]}}